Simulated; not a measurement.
{"formula": "TlSeO2F", "space_group": "P2_1/m", "property": "orbital make-up of the electronic states", "method": {"name": "r²SCAN+rVV10, with Löwdin's projections of the states", "program": "our DFT code", "known_error": "In our tests on 61 crystals, our DFT code and VASP agreed within 0.05 eV on a centre and 1 point on a share nine times in ten, but another choice of orbitals often changes a share by 10 to 60% of itself, and typically moves a centre by 0.1 eV, or by 0.3 for an early metal's d and 0.7 for a metal's p."}, "notes": ["Our DFT code projects the states on free atoms' orbitals, made orthogonal by Löwdin's method, and our own script averages over energy, so counts and shares are approximate.", "A shell's centre is the mean energy of the middle 80% of its filled states, over all its element's atoms, and its marks are the means around their 10% and 90% points. Its count includes its share of the bonds, so a formally empty shell has one too.", "What a shell has below the lowest energy that is counted, as in the 2s bands of N, O and F, is left out, so its count can be short.", "Energies are from the valence-band top, and states are counted down to −12 eV, or −17 for Tl 6s. A shell may have gaps between its marks, so its centre is a mean and needn't be a level. Weight in a distant band can pull a mark far out, and the centre too.", "The shares of the highest filled and the lowest empty state are means over any states that are degenerate with them. Those within 0.3 eV can differ, since a flatter band nearby can outweigh that state.", "The rest of the states lies in shells that aren't named, such as most elements' outer s, or in no orbital, as between the atoms.", "These states are calculated without spin–orbit coupling, which would split Se 4p and Tl 6p.", "The remaining notes are on the crystal's structure and ground state.", "The gap in r²SCAN+rVV10 is typically 20 to 30% too narrow, by our tests."], "values": {"filled_shells": {"Tl 6s": {"electrons_per_atom": 1.9, "centre_eV": -2.48, "lower_mark_eV": -5.1, "upper_mark_eV": -0.4}, "Tl 6p": {"electrons_per_atom": 0.5, "centre_eV": -3.27, "lower_mark_eV": -6.6, "upper_mark_eV": -1.1}, "Se 4p": {"electrons_per_atom": 2.1, "centre_eV": -5.14, "lower_mark_eV": -7.8, "upper_mark_eV": -1.8}, "O 2p": {"electrons_per_atom": 4.8, "centre_eV": -2.84, "lower_mark_eV": -6.1, "upper_mark_eV": -0.9}, "F 2p": {"electrons_per_atom": 5.5, "centre_eV": -4.42, "lower_mark_eV": -6.9, "upper_mark_eV": -2.5}}, "shares_within_0.3_eV_of_the_valence_band_top_percent": {"O 2p": 52, "Tl 6s": 32, "F 2p": 4, "Se 4p": 4, "Tl 6p": 1, "the rest": 6}, "shares_within_0.3_eV_of_the_conduction_band_bottom_percent": {"Se 4p": 53, "O 2p": 23, "Tl 6p": 8, "F 2p": 7, "the rest": 8}, "shares_of_the_highest_filled_state_percent": {"O 2p": 53, "Tl 6s": 31, "F 2p": 4, "Se 4p": 4, "Tl 6p": 1, "the rest": 7}, "shares_of_the_lowest_empty_state_percent": {"Se 4p": 54, "O 2p": 21, "Tl 6p": 10, "F 2p": 7, "the rest": 8}}, "structure": {"cell": {"a": 4.549, "b": 6.083, "c": 7.159, "beta": 108.07}, "sites": [["Tl", "2e", 0.1952, 0.25, 0.334], ["Se", "2e", 0.3826, 0.25, 0.8589], ["O", "4f", 0.302, 0.0331, 0.7141], ["F", "2e", 0.8127, 0.25, 0.9035]], "relaxed_in": "r²SCAN+rVV10", "starting_structure": "a calculated one, made by putting other elements into a structure from the Materials Project or the Crystallography Open Database and relaxing it with the learned potential PET-OMat"}, "ground_state": {"method": "r²SCAN+rVV10", "program": "our DFT code", "energy_above_hull_meV_per_atom": 2, "magnetic_order": "none"}, "run_times": {"this_property": ["Our DFT code, r²SCAN+rVV10 single point with density of states (10 atoms, 96 k-points, 936-point k-mesh for the density of states): 32 s on 16 vCPUs (Intel Xeon)."]}}